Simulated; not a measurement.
{"formula": "Y2MgCrO6", "space_group": "P-1", "property": "band gap and magnetic moments under pressure", "method": {"name": "r²SCAN+U (U = 1 eV on Cr), from cells of slightly less and more volume with the shape and atoms relaxed, at 0 K", "program": "dft", "known_error": "In our tests of r²SCAN on nine mostly stiff crystals without moments, the gap's dE/d ln V was on average 1.0 eV from the measured one and its dE/dP 7 meV per GPa, though a soft crystal's error per GPa can be many times that, and those tests say nothing of a magnet's slopes."}, "notes": ["The remaining notes are on the crystal's structure and ground state.", "r²SCAN+U can choose the wrong magnetic order, or give one to a crystal that really has none."], "caution": "Some of these results are doubtful; see the notes after them.", "values": {"gap_slope_with_pressure_meV_per_GPa": -2.4, "gap_slope_with_log_volume_eV": 0.38, "least_direct_gap_slope_with_log_volume_eV": 0.36, "log_moment_slope_with_log_volume": 0.35, "hydrostatic_bulk_modulus_GPa": 161}, "structure": {"cell": {"a": 5.314, "b": 5.381, "c": 5.362, "alpha": 91.33, "beta": 119.1, "gamma": 119.15}, "sites": [["Y", "2i", 0.4977, 0.7252, 0.2472], ["Mg", "1a", 0, 0, 0], ["Cr", "1g", 0, 0.5, 0.5], ["O", "2i", 0.1204, 0.3187, 0.8103], ["O", "2i", 0.1299, 0.3216, 0.3238], ["O", "2i", 0.4727, 0.8461, 0.7417]], "relaxed_in": "r²SCAN+U (U = 1 eV on Cr)", "starting_structure": "a calculated one from the Alexandria database"}, "ground_state": {"method": "r²SCAN+U", "program": "dft", "energy_above_hull_meV_per_atom": 54, "band_gap_eV": 0.91, "magnetic_order": "antiferromagnetic", "kind_of_order_is_decided_in_this_method": false}, "notes_on_the_results": {"notes": ["With 2% less and more volume (steps of 0.02 in ln V), and the shape and atoms relaxed, in the same magnetic order, the pressure changes by +3.39 and −3.07 GPa, which is a bulk modulus of 161 GPa. Each 1% of volume changes a by 0.37%, b by 0.18% and c by 0.37%, and the angles too.", "The r²SCAN+U gap changes by −8 meV when squeezed and by +7 meV when stretched, so dE/d ln V is 0.38 eV and dE/dP is −2.4 meV per GPa.", "The least direct gap changes by −7 meV when squeezed and by +7 meV when stretched, so its dE/d ln V is 0.36 eV and its dE/dP is −2.2 meV per GPa.", "The integral of the spin density's size, which is 0.23 μB per atom, changes by −0.67% when squeezed and by +0.73% when stretched, so d ln m/d ln V is 0.35.", "A slope of under 1 eV in the volume is within the method's error, so even its sign is unsure.", "The remaining notes are on the crystal's structure and ground state.", "Another structure of this formula, one from our own calculations in space group P2_1/c, lies 51 meV per atom below the crystal.", "The magnetic order is undecided, since the lowest states are too close to rank with confidence.", "The gap depends on the order: in r²SCAN+U and on the same k-points, another state, with a net moment of 2.0 μB per formula unit, has a gap that is 0.29 eV narrower.", "In our tests on oxides of tetravalent or pentavalent Cr, so narrow a gap in r²SCAN with a U was typically a quarter of HSE06's. So it may be several times too narrow, though the only one that we could set against measurement was too wide."]}, "run_times": {"this_property": ["r²SCAN+U relaxation in a fixed cell, 9 runs (20 atoms, 196 k-points, spin-polarised): from 47 s (3 steps) to 92 s (5 steps) on 16 vCPUs (AMD EPYC), summing to 9.8 min.", "r²SCAN+U single point with band energies, 3 runs (20 atoms, 196 k-points, bands at 54 k-points, spin-polarised): 27 to 40 s each on 16 vCPUs (AMD EPYC), summing to 1.8 min.", "Together these used 3.1 vCPU-hours."]}}